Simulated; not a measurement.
{"formula": "MgNiSn2", "space_group": "Cmmm", "property": "plasma frequency and Fermi velocity", "method": {"name": "r²SCAN", "program": "The DFT code and BoltzTraP2 26.3.1", "known_error": "In our tests on 28 metals, its plasma frequencies missed the measured ones by 13% in the median and were mostly too high, most of all in the magnets Fe and FeSn, at 1.7 and 2.6 times the measured."}, "notes": ["BoltzTraP2 interpolated the bands from 384 irreducible k-points. The sums over the Fermi surface are at 300 K, without spin–orbit coupling. The plasma frequency is Drude's, unscreened. All electrons are taken to have one mean free path λ, which isn't calculated. Correlations that make electrons heavier are left out.", "The remaining notes are on the crystal's structure and ground state.", "r²SCAN puts grey tin, the reference for Sn, about 0.1 eV per atom too far below white tin, the metal (against the real difference in Mehl et al., arXiv:2010.07168). So a metal's formation energy can be about 0.1 eV too high for each Sn atom, as our fit to measured intermetallics also finds, with a wide scatter. That changes its energy above the hull only where elemental Sn is a competing phase."], "structure": {"cell": {"a": 4.582, "b": 11.903, "c": 3.102}, "sites": [["Mg", "2a", 0, 0, 0], ["Ni", "2c", 0.5, 0, 0.5], ["Sn", "4i", 0, 0.327, 0]], "relaxed_in": "r²SCAN", "starting_structure": "a calculated one from the Alexandria database"}, "values": {"plasma_frequency_eV": 4.9, "rms_fermi_velocity_1e5_m_per_s": 7.89, "resistivity_times_mean_free_path_1e-16_ohm_m2": 16.9, "lowest_plasma_frequency_eV": 3.7, "highest_plasma_frequency_eV": 5.53, "resistivity_times_mean_free_path_along_best_axis_1e-16_ohm_m2": 12.7, "resistivity_times_mean_free_path_along_worst_axis_1e-16_ohm_m2": 27.6}, "ground_state": {"method": "r²SCAN", "program": "dft", "energy_above_hull_meV_per_atom": 87, "magnetic_order": "none"}, "notes_on_the_results": {"notes": ["The plasma frequency is 5.53 eV along a, 5.27 along c and 3.70 along b, with a root mean square of 4.90. On their own k-mesh, these sums have 0.31 states per eV and atom at the Fermi level.", "The resistivity times λ is 12.7 × 10⁻¹⁶ Ω m² along a, 15.9 along c and 27.6 along b, with a harmonic mean of 16.9.", "The remaining notes are on the crystal's structure and ground state.", "The crystal's relaxation began in space group Cmcm with 8 atoms in the primitive cell, and ended within 0.03 Å of the higher symmetry of space group Cmmm."]}, "run_times": {"this_property": ["r²SCAN single point with band energies, 3 runs (4 atoms, 560 k-points): from 16 s (bands at 152 k-points) to 28 s (bands at 320 k-points) on 4 vCPUs (Intel Xeon), summing to 62 s.", "BoltzTraP2, band interpolation and Boltzmann transport, 2 runs (4 atoms, 3 bands): 5 s (152 irreducible k-points) and 5 s (384 irreducible k-points) on 4 vCPUs (AMD EPYC).", "Together these used 4.8 vCPU-minutes."]}}